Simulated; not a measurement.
{"formula": "La5Pd2Ga", "space_group": "I4/mcm", "property": "Bader charges", "method": {"name": "r²SCAN, with Bader's analysis of the density", "program": "our DFT code", "known_error": "In our tests on over 100 crystals, our DFT code's and VASP's mean charges of an element differed by 0.01 e in the median, and by about 0.3 e at most, in perchlorates, where our DFT code's match a calculation with all the electrons."}, "notes": ["Sites are numbered by element in the order of the structure's list, and are given only where an element's atoms differ by 0.05 e or more.", "A Bader charge is not an oxidation state: in a salt it's usually smaller, and in an alloy it also counts how the atoms share the space.", "Our own script averages the atoms' charges, and gives any maximum of the density on a bond between two like atoms of a non-metal or metalloid to those atoms.", "Electrons between the atoms, as in an electride, count as an atom's unless the density has a maximum there."], "structure": {"cell": {"a": 8.162, "c": 13.677}, "sites": [["La", "4c", 0, 0, 0], ["La", "16l", 0.1622, 0.6622, 0.1451], ["Pd", "8h", 0.3702, 0.8702, 0], ["Ga", "4a", 0, 0, 0.25]], "relaxed_in": "r²SCAN", "starting_structure": "a calculated one from the Alexandria database"}, "values": {"mean_charges_e": {"La": 1.03, "Pd": -1.66, "Ga": -1.83}, "charges_of_unlike_sites_e": {"La1": 1.13, "La2": 1.0}, "mean_basin_volumes_Å3": {"La": 26.8, "Pd": 29.1, "Ga": 35.4}}, "ground_state": {"method": "r²SCAN", "program": "our DFT code", "energy_above_hull_meV_per_atom": 27, "magnetic_order": "none"}, "run_times": {"this_property": ["Our DFT code, r²SCAN single point with Bader charges (16 atoms, 200 k-points): 83 s on 4 vCPUs (Intel Xeon)."]}}